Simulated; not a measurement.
{"formula": "C4H8N4O2", "space_group": "P-1", "property": "band gap", "method": {"name": "HSE06, without phonons or spin–orbit coupling, but for the values that name the coupling", "program": "dft", "known_error": "In our tests on crystals of molecules or rare-gas atoms, HSE06's gap was 2 to 4.6 eV narrower than our G₀W₀'s and 3.8 narrower than one measured band gap, though 0.3 above one edge of absorption."}, "notes": ["Coordinates of k are in the reciprocal axes of the conventional cell."], "structure": {"cell": {"a": 3.851, "b": 8.559, "c": 9.493, "alpha": 83.97, "beta": 87.32, "gamma": 80.16}, "sites": [["C", "2i", 0.0796, 0.4409, 0.2164], ["C", "2i", 0.0919, 0.2381, 0.4116], ["C", "2i", 0.1331, 0.8042, 0.7978], ["C", "2i", 0.1598, 0.3893, 0.356], ["H", "2i", 0.1198, 0.6229, 0.963], ["H", "2i", 0.1258, 0.0678, 0.5817], ["H", "2i", 0.2769, 0.4639, 0.4187], ["H", "2i", 0.2414, 0.2825, 0.8418], ["H", "2i", 0.3017, 0.2359, 0.6066], ["H", "2i", 0.3472, 0.9975, 0.8351], ["H", "2i", 0.3579, 0.8523, 0.9781], ["H", "2i", 0.3666, 0.7144, 0.1873], ["O", "2i", 0.1288, 0.5731, 0.149], ["O", "2i", 0.4651, 0.2105, 0.8281], ["N", "2i", 0.0523, 0.8576, 0.6657], ["N", "2i", 0.0699, 0.6599, 0.8579], ["N", "2i", 0.1616, 0.1812, 0.5457], ["N", "2i", 0.2776, 0.8934, 0.8784]], "relaxed_in": "r²SCAN+rVV10", "starting_structure": "a measured one from the Crystallography Open Database"}, "values": {"band_gap_eV": 4.9, "gap_type": "direct", "valence_top_at": "zone-boundary point k = (0.5, 0.5, 0.5)", "conduction_bottom_at": "zone-boundary point k = (0.5, 0.5, 0.5)", "least_direct_gap_eV": 4.9, "band_gap_with_spin_orbit_eV": 4.9}, "ground_state": {"method": "r²SCAN+rVV10", "program": "dft", "energy_above_hull_meV_per_atom": 66, "band_gap_eV": 4.06, "magnetic_order": "none"}, "notes_on_the_results": {"notes": ["Spin–orbit coupling doesn't change the gap in r²SCAN on this structure, and so is taken not to change HSE06's."]}, "run_times": {"this_property": ["HSE06 single point with band energies (36 atoms, 20 k-points, bands at 7 k-points): 17 s on 16 vCPUs (AMD EPYC).", "r²SCAN single point, 2 runs (36 atoms): 6 s (40 k-points) and 12 s (144 k-points) on 16 vCPUs (AMD EPYC).", "r²SCAN single point with band energies, 3 runs (36 atoms, 40 k-points): from 7 s (bands at 24 k-points) to 12 s (bands at 117 k-points) on 16 vCPUs (AMD EPYC), summing to 28 s.", "r²SCAN+SOC single point with band energies (36 atoms, 40 k-points, with a search for the band edges over many further k-points): 22 s on 16 vCPUs (AMD EPYC).", "Together these used 23 vCPU-minutes.", "Of these, the runs added for a study of the band edges with spin–orbit coupling (methods run: r²SCAN, r²SCAN+SOC) used 18 vCPU-minutes.", "A calculation may also rest on runs that weren't added for it."]}}